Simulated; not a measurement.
{"material": "amorphous SiO₂/largely crystalline HfO₂ with an oxide layer of 75% Mo and 25% Te", "family": "dipole layers between amorphous silica and largely crystalline hafnia", "design": {"dopant": "Te", "codopant": "Mo", "share": 75}, "added_cations_1e14_per_cm2": {"Mo": 5.44, "Te": 1.81}, "method": "Learned potentials made this structure. NEP89 quenched the two films, and PET-MAD relaxed them, and then, with every mass set to 25 u, melted the middle of the stack at 5000 K, held it at 3200 K for 4.5 ps, cooled it to 1400 K in 9 ps and then to 100 K, and relaxed it. r²SCAN at 500 eV (PAW, Γ point, dipole correction) then relaxed it for up to 12 steps, towards 0.12 eV/Å. Atoms tagged 0 stayed where the potentials put them, and those tagged 2 moved as one body. The undoped stacks' and crystalline oxides' values were calculated beforehand in the DFT code, with the same PAW files. A threshold shift is the vacuum step of a blank, which is the same stack with a layer of HfO₂, less this stack's.", "check_against_measurements": "This method missed its check: for six elements, differences between mean shifts were 0.32 V off, where 0.25 was allowed and predicting no change gives 0.44. That supports a large change's direction, and not its size. The other quantities are unchecked. No measured shift was compared for Mo. No measured shift was compared for Te.", "limits": "There is no silicon channel, gate metal or fixed charge, and the layer was put at the interface by hand. The potentials have no explicit long-range electrostatics. PET-MAD's energies favour large dipoles more than r²SCAN's do, so it probably exaggerates differences between layers. The slab's free faces can set its gap. The melt's height is fixed by an assumed volume for each oxide, which the added thickness mostly repeats.", "note": "This is one small glass. Its step scatters from glass to glass by 0.6 to 1.2 V, depending on the layer, so only the mean of many is a prediction. A state's shares are as the DFT code divides it among the atoms, and another division would give other shares.", "zero_of_the_shifts": "The blank only adds HfO₂ to HfO₂, which should shift nothing, yet its vacuum step lies 0.26 ± 0.05 V from that of the stack with no layer, for an unknown cause. So the zero of these shifts is unsure by about that much, and those from the blank were mostly more negative than the measured ones.", "threshold_shift_of_all_cells_V": {"mean": -0.479, "standard_error": 0.072, "cells": 123, "mean_from_the_stack_with_no_layer": -0.195}, "r2SCAN": {"vacuum_step_hafnia_less_silica_eV": -0.278, "slab_gap_eV": 1.648, "highest_filled_state_shares": {"O": 0.94, "Si": 0.0, "Hf": 0.06, "Mo": 0.0, "Te": 0.0}, "lowest_empty_state_shares": {"O": 0.38, "Si": 0.01, "Hf": 0.02, "Mo": 0.59, "Te": 0.0}, "threshold_shift_V": -0.176, "largest_force_left_eV_per_angstrom": 0.107, "dopants": {"Mo": {"effective_coordination_number": 4.07, "oxygen_bond_angstrom": 1.799, "share_of_its_oxygens_on_Si": 0.21, "share_of_its_oxygens_on_Hf": 0.42}, "Te": {"effective_coordination_number": 3.06, "oxygen_bond_angstrom": 1.927, "share_of_its_oxygens_on_Si": 0.0, "share_of_its_oxygens_on_Hf": 1.0}}, "Si_O_Si_bridges": 44, "oxygens_on_one_Si": 8, "O_O_bonds": 0}, "structure_from_the_learned_potentials": {"cell_angstrom": [10.5, 10.5, 31.0], "elements": "O O Si Si Si O O O Si O O Si O O Si O Si O Si Si O O O O O Si O Si O O O O Si O Si Si O O Si O O O O Si O O O O O O Si O O Si O O O O O O Si O Si O Si Si O O O Si Si O O O O O O O Hf O O Hf O Hf O Hf Hf O Hf O Hf Hf O O Hf O O O Hf O O O O O O Hf O O Hf O O Hf O O Hf O Hf O Hf O Hf Hf Hf O Hf O Hf O O O Hf O O O O O O O O O Hf O O Hf O O Mo Te O O Mo O O O O Mo O O O O O Mo O O O Te O O Mo O O O Mo O", "tags": "111000111001100110111010000111100000001000100111101011110011111010111000221111211121221112211211222122211221112111112111122122111212121122111112111111111111111111111111111111", "positions_angstrom": [[5.633, 8.55, 10.584], [9.496, 0.917, 10.606], [0.802, 6.567, 11.146], [5.177, 0.056, 6.989], [10.236, 8.836, 7.375], [8.065, 0.122, 8.688], [1.156, 3.552, 14.144], [1.406, 0.039, 10.805], [6.325, 1.298, 12.292], [1.141, 4.42, 7.768], [4.697, 5.555, 5.808], [1.187, 3.785, 12.537], [7.708, 2.133, 12.08], [2.021, 5.082, 5.404], [1.091, 3.98, 6.202], [3.133, 9.703, 12.717], [5.619, 7.161, 11.379], [6.965, 6.523, 6.952], [9.092, 10.085, 9.8], [4.752, 4.767, 9.573], [1.093, 6.234, 9.589], [5.476, 10.496, 8.552], [8.075, 6.869, 9.323], [4.266, 1.364, 6.59], [8.49, 2.088, 6.959], [3.159, 6.142, 5.934], [2.283, 10.496, 5.618], [5.142, 9.953, 10.014], [1.175, 5.343, 12.124], [3.391, 1.74, 10.31], [5.023, 6.162, 10.288], [9.384, 10.019, 6.579], [2.674, 8.983, 6.132], [4.204, 9.258, 6.71], [2.622, 1.268, 6.602], [8.585, 3.684, 6.616], [8.774, 4.814, 7.796], [2.877, 6.382, 7.521], [2.537, 0.526, 9.707], [6.706, 0.15, 6.383], [2.934, 7.616, 5.25], [1.292, 8.655, 6.964], [9.637, 0.903, 13.271], [8.154, 0.487, 7.11], [1.854, 2.555, 6.024], [8.446, 9.032, 10.845], [3.158, 4.596, 9.378], [3.29, 7.695, 14.857], [5.086, 3.624, 10.655], [9.471, 7.399, 7.182], [3.997, 2.703, 11.444], [7.084, 4.106, 6.025], [7.17, 6.878, 11.757], [9.314, 1.777, 11.957], [5.929, 0.501, 10.961], [4.783, 7.082, 12.753], [10.009, 3.853, 5.769], [5.543, 4.683, 8.172], [0.783, 9.385, 13.344], [9.735, 6.802, 11.376], [8.372, 7.406, 10.815], [6.537, 3.135, 14.652], [1.729, 9.416, 11.969], [2.164, 1.002, 8.162], [4.651, 7.025, 14.361], [2.068, 5.464, 8.585], [10.388, 3.012, 11.898], [3.532, 9.754, 9.842], [4.953, 2.106, 12.624], [8.352, 6.4, 7.814], [6.032, 5.204, 6.698], [10.206, 9.215, 8.956], [9.376, 3.374, 24.105], [1.87, 10.234, 23.486], [10.029, 1.877, 22.236], [9.484, 3.545, 17.246], [10.081, 3.692, 19.982], [1.892, 1.067, 14.587], [3.313, 8.634, 23.935], [4.734, 1.666, 22.264], [7.598, 4.521, 21.994], [8.898, 8.517, 20.369], [9.955, 8.718, 25.75], [5.735, 3.625, 22.632], [1.901, 1.639, 25.411], [3.082, 1.598, 23.748], [2.506, 9.508, 14.613], [5.011, 5.739, 22.866], [8.734, 5.149, 20.473], [4.13, 3.416, 23.901], [8.688, 1.455, 23.9], [0.601, 0.2, 21.796], [0.125, 8.7, 21.588], [6.812, 4.79, 24.646], [5.872, 0.109, 22.784], [9.196, 6.318, 17.838], [9.767, 7.068, 23.864], [7.214, 7.781, 25.676], [5.938, 6.654, 24.725], [2.232, 7.057, 19.99], [9.881, 10.209, 23.61], [1.506, 3.59, 23.612], [1.982, 8.686, 25.565], [6.991, 2.027, 23.023], [5.901, 7.957, 15.012], [0.628, 6.96, 25.325], [1.724, 6.85, 23.626], [2.014, 1.695, 21.97], [6.096, 7.519, 21.788], [2.358, 5.115, 21.775], [1.894, 5.065, 25.634], [0.77, 3.144, 18.33], [2.166, 3.317, 19.833], [4.869, 3.931, 20.674], [1.189, 10.3, 18.02], [7.644, 9.006, 22.008], [8.721, 5.278, 23.866], [3.857, 3.009, 15.187], [0.872, 3.388, 21.628], [6.556, 0.245, 13.548], [1.03, 6.913, 21.689], [3.025, 5.21, 23.926], [0.513, 3.422, 25.306], [4.831, 6.736, 20.284], [8.384, 8.577, 24.271], [9.897, 1.457, 25.593], [3.461, 8.778, 20.09], [10.185, 5.181, 22.153], [10.294, 8.807, 18.59], [7.381, 10.371, 24.269], [5.942, 3.264, 19.155], [9.917, 5.248, 25.646], [2.013, 1.56, 17.117], [5.398, 8.426, 23.488], [7.432, 6.889, 23.273], [2.033, 10.209, 19.954], [3.943, 6.801, 24.986], [4.309, 0.058, 24.173], [10.101, 6.733, 20.131], [2.891, 8.241, 22.004], [3.133, 5.11, 19.867], [5.148, 9.364, 21.128], [6.819, 1.603, 19.806], [0.689, 10.307, 25.199], [1.649, 7.906, 11.411], [7.433, 4.441, 19.047], [6.109, 9.816, 15.074], [5.69, 6.84, 18.52], [0.82, 6.916, 16.544], [2.687, 3.32, 12.13], [9.927, 10.344, 14.778], [5.491, 2.895, 17.219], [4.514, 5.278, 18.239], [0.069, 1.291, 18.716], [2.219, 8.46, 18.007], [8.712, 5.057, 16.708], [9.266, 0.109, 20.513], [9.331, 5.421, 15.188], [8.548, 9.306, 14.82], [4.804, 5.496, 14.886], [1.386, 5.354, 18.589], [2.156, 2.631, 15.454], [9.575, 1.032, 15.941], [4.697, 8.406, 18.35], [6.844, 5.084, 16.449], [8.288, 0.666, 18.936], [6.757, 10.454, 16.484], [1.578, 3.898, 16.586], [0.87, 7.16, 18.194], [7.517, 6.936, 20.36], [0.87, 9.64, 15.943], [4.406, 10.223, 15.262], [5.536, 3.942, 15.708], [7.6, 9.406, 19.016]]}, "structure_after_r2SCAN": {"cell_angstrom": [10.5, 10.5, 31.0], "elements": "O O Si Si Si O O O Si O O Si O O Si O Si O Si Si O O O O O Si O Si O O O O Si O Si Si O O Si O O O O Si O O O O O O Si O O Si O O O O O O Si O Si O Si Si O O O Si Si O O O O O O O Hf O O Hf O Hf O Hf Hf O Hf O Hf Hf O O Hf O O O Hf O O O O O O Hf O O Hf O O Hf O O Hf O Hf O Hf O Hf Hf Hf O Hf O Hf O O O Hf O O O O O O O O O Hf O O Hf O O Mo Te O O Mo O O O O Mo O O O O O Mo O O O Te O O Mo O O O Mo O", "tags": "111000111001100110111010000111100000001000100111101011110011111010111000221111211121221112211211222122211221112111112111122122111212121122111112111111111111111111111111111111", "positions_angstrom": [[5.716, 8.579, 10.508], [9.53, 0.95, 10.58], [0.845, 6.657, 11.13], [5.177, 0.056, 6.989], [10.236, 8.836, 7.375], [8.065, 0.122, 8.688], [1.132, 3.723, 14.101], [1.43, 0.129, 10.799], [6.402, 1.414, 12.233], [1.141, 4.42, 7.768], [4.697, 5.555, 5.808], [1.226, 3.88, 12.494], [7.756, 2.278, 11.945], [2.021, 5.082, 5.404], [1.091, 3.98, 6.202], [3.192, 9.85, 12.688], [5.653, 7.227, 11.36], [6.965, 6.523, 6.952], [9.108, 10.105, 9.798], [4.759, 4.81, 9.576], [1.143, 6.316, 9.572], [5.476, 10.496, 8.552], [8.092, 6.877, 9.323], [4.266, 1.364, 6.59], [8.49, 2.088, 6.959], [3.159, 6.142, 5.934], [2.283, 10.496, 5.618], [5.175, 9.99, 10.025], [1.287, 5.433, 12.07], [3.448, 1.792, 10.274], [5.014, 6.203, 10.309], [9.384, 10.019, 6.579], [2.674, 8.983, 6.132], [4.204, 9.258, 6.71], [2.622, 1.268, 6.602], [8.585, 3.684, 6.616], [8.774, 4.814, 7.796], [2.877, 6.382, 7.521], [2.573, 0.573, 9.711], [6.706, 0.15, 6.383], [2.934, 7.616, 5.25], [1.292, 8.655, 6.964], [9.684, 1.098, 13.233], [8.154, 0.487, 7.11], [1.854, 2.555, 6.024], [8.488, 9.048, 10.853], [3.165, 4.616, 9.384], [3.407, 8.004, 14.871], [5.114, 3.672, 10.652], [9.471, 7.399, 7.182], [4.026, 2.747, 11.434], [7.084, 4.106, 6.025], [7.192, 6.899, 11.749], [9.36, 1.901, 11.876], [5.982, 0.534, 10.959], [4.82, 7.289, 12.732], [10.009, 3.853, 5.769], [5.543, 4.683, 8.172], [0.867, 9.622, 13.384], [9.768, 6.813, 11.362], [8.402, 7.421, 10.812], [6.62, 3.432, 14.593], [1.766, 9.539, 11.99], [2.164, 1.002, 8.162], [4.741, 7.312, 14.345], [2.068, 5.464, 8.585], [10.441, 3.129, 11.79], [3.561, 9.796, 9.888], [5.005, 2.161, 12.6], [8.352, 6.4, 7.814], [6.032, 5.204, 6.698], [10.206, 9.215, 8.956], [9.396, 3.895, 24.106], [1.89, 10.756, 23.487], [10.036, 2.393, 22.22], [9.493, 3.954, 17.268], [10.125, 4.21, 19.968], [2.134, 1.381, 14.574], [3.333, 9.156, 23.935], [4.754, 2.175, 22.265], [7.618, 5.04, 21.984], [8.908, 9.031, 20.371], [9.975, 9.239, 25.75], [5.762, 4.138, 22.649], [1.921, 2.161, 25.412], [3.102, 2.119, 23.749], [2.627, 9.821, 14.612], [5.037, 6.279, 22.864], [8.766, 5.644, 20.468], [4.15, 3.938, 23.901], [8.708, 1.976, 23.901], [0.608, 0.717, 21.807], [0.14, 9.215, 21.585], [6.832, 5.312, 24.646], [5.892, 0.624, 22.791], [9.312, 6.731, 17.86], [9.787, 7.589, 23.864], [7.234, 8.302, 25.677], [5.958, 7.176, 24.725], [2.246, 7.542, 19.974], [9.901, 10.73, 23.61], [1.526, 4.111, 23.612], [2.002, 9.207, 25.565], [7.008, 2.552, 23.042], [6.026, 8.202, 14.964], [0.648, 7.482, 25.325], [1.744, 7.371, 23.627], [2.028, 2.208, 21.957], [6.095, 8.021, 21.8], [2.374, 5.63, 21.767], [1.914, 5.586, 25.635], [0.818, 3.62, 18.323], [2.21, 3.804, 19.825], [4.907, 4.429, 20.699], [1.207, 10.74, 18.034], [7.67, 9.513, 21.997], [8.741, 5.799, 23.866], [3.921, 3.423, 15.22], [0.897, 3.897, 21.632], [6.743, 0.444, 13.515], [1.044, 7.428, 21.696], [3.045, 5.732, 23.926], [0.533, 3.944, 25.306], [4.856, 7.217, 20.288], [8.404, 9.099, 24.272], [9.917, 1.979, 25.593], [3.49, 9.268, 20.085], [10.201, 5.688, 22.158], [10.321, 9.259, 18.553], [7.401, 10.892, 24.269], [5.952, 3.791, 19.147], [9.937, 5.77, 25.646], [2.105, 1.942, 17.1], [5.418, 8.947, 23.488], [7.451, 7.416, 23.269], [2.05, 10.691, 19.946], [3.963, 7.322, 24.987], [4.329, 0.58, 24.173], [10.11, 7.237, 20.154], [2.915, 8.747, 21.99], [3.176, 5.595, 19.889], [5.167, 9.866, 21.119], [6.87, 2.141, 19.812], [0.709, 10.829, 25.199], [1.622, 8.024, 11.455], [7.448, 4.954, 19.045], [6.269, 10.056, 15.054], [5.766, 7.295, 18.558], [0.906, 7.394, 16.54], [2.708, 3.341, 12.121], [10.006, 10.6, 14.774], [5.616, 3.279, 17.206], [4.626, 5.674, 18.296], [0.107, 1.777, 18.69], [2.282, 8.945, 18.009], [8.808, 5.49, 16.704], [9.29, 0.622, 20.484], [9.495, 5.843, 15.215], [8.658, 9.521, 14.861], [4.895, 5.79, 14.872], [1.455, 5.819, 18.556], [2.226, 2.962, 15.454], [9.64, 1.317, 15.907], [4.748, 8.832, 18.355], [6.951, 5.461, 16.381], [8.297, 1.183, 18.928], [6.897, 10.71, 16.466], [1.56, 4.259, 16.518], [0.93, 7.622, 18.189], [7.504, 7.447, 20.319], [0.978, 10.004, 15.917], [4.57, 10.486, 15.193], [5.665, 4.27, 15.675], [7.618, 9.929, 19.026]]}, "run_times": ["melt and quench of 2 cells with the learned potential PET-MAD, 64 runs (174 atoms): 2,649 to 7,517 s each on 4 vCPUs (AMD EPYC, Intel Xeon).", "r²SCAN relaxation, 128 runs (174 atoms): 119 to 996 s each on 16 vCPUs (AMD EPYC, Intel Xeon).", "HSE06 single point, 4 runs (174 atoms): 611 to 1,104 s each on 16 vCPUs (AMD EPYC, Intel Xeon)."]}